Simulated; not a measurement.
{"formula": "SrPt2Zn2", "space_group": "I4/mmm", "property": "Bader charges", "method": {"name": "r²SCAN, with Bader's analysis of the density", "program": "our DFT code", "known_error": "In our tests on over 100 crystals, our DFT code's and VASP's mean charges of an element differed by 0.01 e in the median, and by about 0.3 e at most, in perchlorates, where our DFT code's match a calculation with all the electrons."}, "notes": ["A Bader charge is not an oxidation state: in a salt it's usually smaller, and in an alloy it also counts how the atoms share the space.", "Our own script averages the atoms' charges, and gives any maximum of the density on a bond between two like atoms of a non-metal or metalloid to those atoms.", "Electrons between the atoms, as in an electride, count as an atom's unless the density has a maximum there.", "The values leave out spin–orbit coupling.", "The remaining notes are on the crystal's structure and ground state.", "Another structure of this formula, one from OQMD in space group I4/mmm too but with its atoms arranged differently, lies 58 meV per atom below the crystal."], "values": {"mean_charges_e": {"Sr": 1.43, "Pt": -0.86, "Zn": 0.15}, "mean_basin_volumes_Å3": {"Sr": 17.9, "Pt": 23.5, "Zn": 15.4}}, "structure": {"cell": {"a": 4.296, "c": 10.38}, "sites": [["Sr", "2a", 0, 0, 0], ["Pt", "4d", 0, 0.5, 0.25], ["Zn", "4e", 0, 0, 0.3782]], "relaxed_in": "r²SCAN", "starting_structure": "a calculated one from the Alexandria database"}, "ground_state": {"method": "r²SCAN", "program": "our DFT code", "energy_above_hull_meV_per_atom": 72, "magnetic_order": "none"}, "run_times": {"this_property": ["Our DFT code, r²SCAN single point with Bader charges (5 atoms, 972 k-points): 14 s on 4 vCPUs (AMD EPYC)."]}}